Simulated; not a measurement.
{"formula": "C10H8N6", "space_group": "P2_1", "property": "band gap", "method": {"name": "HSE06, without phonons or spin–orbit coupling, but for the values that name the coupling", "program": "dft", "known_error": ""}, "notes": ["Coordinates of k are in the reciprocal axes of the conventional cell."], "values": {"band_gap_eV": 3.93, "gap_type": "indirect", "valence_top_at": "zone-boundary point k = (0, 0, 0.5)", "conduction_bottom_at": "zone-boundary point k = (0.5, 0, 0)", "least_direct_gap_eV": 4.3, "least_direct_gap_at": "zone-boundary point k = (0, 0, 0.5)", "band_gap_with_spin_orbit_eV": 3.93}, "structure": {"cell": {"a": 3.586, "b": 16.303, "c": 7.693, "beta": 96.97}, "sites": [["C", "2a", 0.0444, 0, 0.4845], ["C", "2a", 0.0848, 0.5551, 0.6582], ["C", "2a", 0.0923, 0.5307, 0.8327], ["C", "2a", 0.205, 0.634, 0.6204], ["C", "2a", 0.2132, 0.5844, 0.9669], ["C", "2a", 0.3239, 0.6884, 0.7537], ["C", "2a", 0.3249, 0.6633, 0.9267], ["C", "2a", 0.3621, 0.8001, 0.0704], ["C", "2a", 0.3459, 0.2674, 0.6777], ["C", "2a", 0.3742, 0.1969, 0.7738], ["H", "2a", 0.0039, 0.4696, 0.8656], ["H", "2a", 0.2093, 0.6523, 0.4853], ["H", "2a", 0.2138, 0.5654, 0.1019], ["H", "2a", 0.2127, 0.8332, 0.9617], ["H", "2a", 0.3027, 0.8971, 0.3593], ["H", "2a", 0.217, 0.2766, 0.5448], ["H", "2a", 0.2763, 0.1351, 0.7463], ["H", "2a", 0.4167, 0.7495, 0.7237], ["N", "2a", 0.0145, 0.0117, 0.6534], ["N", "2a", 0.1654, 0.9449, 0.7376], ["N", "2a", 0.2114, 0.9273, 0.4687], ["N", "2a", 0.2854, 0.8938, 0.6283], ["N", "2a", 0.4401, 0.7184, 0.0651], ["N", "2a", 0.4876, 0.8312, 0.2246]], "relaxed_in": "r²SCAN+rVV10", "starting_structure": "a measured one from the Crystallography Open Database"}, "ground_state": {"method": "r²SCAN+rVV10", "program": "dft", "energy_above_hull_meV_per_atom": 249, "band_gap_eV": 3.2, "magnetic_order": "none"}, "notes_on_the_results": {"notes": ["Spin–orbit coupling doesn't change the gap in r²SCAN on this structure, and so is taken not to change HSE06's.", "The remaining notes are on the crystal's structure and ground state.", "Its volume ends 6% smaller than in the measured structure from which it began. The calculation leaves out thermal and zero-point expansion."]}, "run_times": {"this_property": ["HSE06 single point with band energies (48 atoms, 18 k-points, bands at 7 k-points): 34 s on 16 vCPUs (AMD EPYC).", "r²SCAN single point (48 atoms, 20 k-points): 22 s on 4 vCPUs (AMD EPYC).", "r²SCAN single point (48 atoms, 108 k-points): 23 s on 16 vCPUs (AMD EPYC).", "r²SCAN single point with band energies, 3 runs (48 atoms, 20 k-points): from 12 s (bands at 10 k-points) to 21 s (bands at 65 k-points) on 16 vCPUs (AMD EPYC), summing to 49 s.", "r²SCAN+SOC single point with band energies (48 atoms, 20 k-points, with a search for the band edges over many further k-points): 1.7 min on 16 vCPUs (AMD EPYC).", "Together these used 56 vCPU-minutes.", "Of these, the runs added for a study of the band edges with spin–orbit coupling (methods run: r²SCAN, r²SCAN+SOC) used 47 vCPU-minutes.", "A calculation may also rest on runs that weren't added for it."]}}